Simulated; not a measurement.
{"formula": "Cu3O2(AsO4)", "space_group": "Cmc2_1", "property": "a calculation that gave no result", "of": {"calculation": "magnetocrystalline anisotropy", "settings": {"functional": "r2SCAN", "self-consistent": false}}, "method": {"name": "magnetocrystalline anisotropy, for the crystal as relaxed in r²SCAN", "program": "dft"}, "notes": ["The remaining notes are on the crystal's structure and ground state.", "r²SCAN can choose the wrong magnetic order, or give one to a crystal that really has none."], "caution": "The crystal's structure or ground state is in some doubt; see the notes after the results.", "structure": {"cell": {"a": 8.083, "b": 11.538, "c": 5.214}, "sites": [["Cu", "4a", 0, 0.0077, 0], ["Cu", "8b", 0.1875, 0.3745, 0.1351], ["As", "4a", 0, 0.3009, 0.5831], ["O", "4a", 0, 0.3249, 0.9054], ["O", "4a", 0, 0.421, 0.3827], ["O", "8b", 0.1552, 0.0153, 0.7479], ["O", "8b", 0.17, 0.2328, 0.4738]], "relaxed_in": "r²SCAN", "starting_structure": "a calculated one from the Alexandria database"}, "ground_state": {"method": "r²SCAN", "program": "dft", "energy_above_hull_meV_per_atom": 70, "magnetic_order": "antiferromagnetic", "kind_of_order_is_decided_in_this_method": false}, "notes_on_the_results": {"notes": ["The anisotropy is not settled, since the spins' response to spin–orbit coupling comes out unstable. An unstable response may be the method's fault, or the calculated collinear order may be no minimum.", "The remaining notes are on the crystal's structure and ground state.", "The magnetic order is undecided, since the lowest states are too close to rank with confidence.", "The gap depends on the order: in r²SCAN and on the same k-points, another state, with a net moment of 2.0 μB per formula unit, has a gap that is 0.05 eV narrower.", "Without a U, the gap in r²SCAN of a compound with moments on an open d shell can be several times too narrow."]}, "run_times": {"this_calculation": ["r²SCAN single point with force-theorem magnetic anisotropy, stopped by an error, 3 runs (20 atoms, 75 k-points, spin-polarised): 71 s to 2.1 min each on 16 vCPUs (AMD EPYC), summing to 4.5 min."]}}